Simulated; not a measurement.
{"formula": "BaCu2Ge2", "space_group": "P4/nmm", "property": "orbital make-up of the electronic states", "method": {"name": "r²SCAN, with Löwdin's projections of the states", "program": "our DFT code", "known_error": "In our tests on 61 crystals, our DFT code and VASP agreed within 0.05 eV on a centre and 1 point on a share nine times in ten, but another choice of orbitals often changes a share by 10 to 60% of itself, and typically moves a centre by 0.1 eV, or by 0.3 for an early metal's d and 0.7 for a metal's p."}, "notes": ["Our DFT code projects the states on free atoms' orbitals, made orthogonal by Löwdin's method, and our own script averages over energy, so counts and shares are approximate.", "A shell's centre is the mean energy of the middle 80% of its filled states, over all its element's atoms, and its marks are the means around their 10% and 90% points. Its count includes its share of the bonds, so a formally empty shell has one too.", "Energies are from the Fermi level, and states are counted down to −12 eV, or −17 for Ba 5p, Ge 4s and Ge 4p. A shell may have gaps between its marks, so its centre is a mean and needn't be a level. Weight in a distant band can pull a mark far out, and the centre too.", "Densities of states are of both spins, and are converged to about 5%, except beside narrow peaks and in dips. Those at the Fermi level are averaged over about 0.1 eV, so beside a steep edge they take in its tail.", "The rest of the states lies in shells that aren't named, such as most elements' outer s, or in no orbital, as between the atoms. Most metals' empty p shells aren't projected on, so their neighbours' counts and shares take in part of that weight.", "The empty d shell of Ba is projected on for the shares, and not for the counts.", "The d shell of Ba is wide enough to take in part of the neighbours' states, so its weight at the Fermi level can be too high.", "These states are calculated without spin–orbit coupling, which would split Ba 5p."], "caution": "The crystal's structure or ground state is in some doubt; see the notes after the results.", "values": {"filled_shells": {"Ba 5p": {"electrons_per_atom": 6.0, "centre_eV": -13.07, "lower_mark_eV": -13.3, "upper_mark_eV": -11.4}, "Cu 3d": {"electrons_per_atom": 9.7, "centre_eV": -3.13, "lower_mark_eV": -3.8, "upper_mark_eV": -2.3}, "Ge 4s": {"electrons_per_atom": 1.7, "centre_eV": -8.21, "lower_mark_eV": -10.2, "upper_mark_eV": -2.9}, "Ge 4p": {"electrons_per_atom": 3.4, "centre_eV": -2.5, "lower_mark_eV": -6.1, "upper_mark_eV": -0.4}}, "states_at_the_fermi_level_per_eV_per_atom": 0.49, "mean_states_per_eV_per_atom_in_ranges_from_the_fermi_level": {"−1.5 to 0 eV": 0.54, "−0.3 to 0 eV": 0.49, "0 to 0.3 eV": 0.46, "0 to 1.5 eV": 0.31}, "shares_at_the_fermi_level_percent": {"Ge 4p": 51, "Ba 5d": 21, "Cu 3d": 14, "Ge 4s": 5, "the rest": 8}, "states_at_the_fermi_level_per_eV_per_atom_of_its_element": {"Ba 5d": 0.52, "Cu 3d": 0.17, "Ge 4s": 0.056, "Ge 4p": 0.63}}, "structure": {"origin_choice": 2, "cell": {"a": 4.372, "c": 10.475}, "sites": [["Ba", "2c", 0.25, 0.25, 0.2472], ["Cu", "2a", 0.75, 0.25, 0], ["Cu", "2c", 0.25, 0.25, 0.6214], ["Ge", "2b", 0.75, 0.25, 0.5], ["Ge", "2c", 0.25, 0.25, 0.8831]], "relaxed_in": "r²SCAN", "starting_structure": "a calculated one from the Open Quantum Materials Database"}, "ground_state": {"method": "r²SCAN", "program": "our DFT code", "energy_above_hull_meV_per_atom": 78, "magnetic_order": "none"}, "notes_on_the_results": {"notes": ["Within 1.5 eV of the Fermi level the density of states, per eV and atom and averaged over about 0.1 eV, is highest (0.63) at −0.50 eV. Within 1.5 eV of the Fermi level it is lowest (0.15) at the upper end of that range.", "The remaining notes are on the crystal's structure and ground state.", "Another structure of this formula, one built by analogy with a form of SrCu₂Ge₂, in space group I4/mmm, lies 40 meV per atom below the crystal."]}, "run_times": {"this_property": ["Our DFT code, r²SCAN single point with density of states, 2 runs (10 atoms, 256 k-points, 1,575-point k-mesh for the density of states): 11 to 16 s each on 16 vCPUs.", "Of these, the runs added for the analysis of the shells (methods run: r²SCAN) used 4.3 vCPU-minutes.", "Of these, the runs added for the analysis of the Fermi level (methods run: r²SCAN) used 2.9 vCPU-minutes.", "A calculation may also rest on runs that weren't added for it."]}}